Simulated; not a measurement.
{"formula": "BaSnGe", "space_group": "P6_3/mmc", "property": "orbital make-up of the electronic states", "method": {"name": "r²SCAN, with Löwdin's projections of the states", "program": "our DFT code", "known_error": "In our tests on 61 crystals, our DFT code and VASP agreed within 0.05 eV on a centre and 1 point on a share nine times in ten, but another choice of orbitals often changes a share by 10 to 60% of itself, and typically moves a centre by 0.1 eV, or by 0.3 for an early metal's d and 0.7 for a metal's p."}, "notes": ["Our DFT code projects the states on free atoms' orbitals, made orthogonal by Löwdin's method, and our own script averages over energy, so counts and shares are approximate.", "A shell's centre is the mean energy of the middle 80% of its filled states, over all its element's atoms, and its marks are the means around their 10% and 90% points. Its count includes its share of the bonds, so a formally empty shell has one too.", "Energies are from the Fermi level, and states are counted down to −17 eV. A shell may have gaps between its marks, so its centre is a mean and needn't be a level. Weight in a distant band can pull a mark far out, and the centre too.", "Densities of states are of both spins, and are converged to about 5%, except beside narrow peaks and in dips. Those at the Fermi level are averaged over about 0.1 eV, so beside a steep edge they take in its tail.", "The rest of the states lies in shells that aren't named, such as most elements' outer s, or in no orbital, as between the atoms. Most metals' empty p shells aren't projected on, so their neighbours' counts and shares take in part of that weight.", "The empty d shell of Ba is projected on for the shares, and not for the counts.", "The d shell of Ba is wide enough to take in part of the neighbours' states, so its weight at the Fermi level can be too high.", "These states are calculated without spin–orbit coupling, which would split Ba 5p and Sn 5p."], "values": {"filled_shells": {"Ba 5p": {"electrons_per_atom": 5.9, "centre_eV": -14.48, "lower_mark_eV": -14.8, "upper_mark_eV": -13.8}, "Sn 5s": {"electrons_per_atom": 1.5, "centre_eV": -7.75, "lower_mark_eV": -10.4, "upper_mark_eV": -4.1}, "Sn 5p": {"electrons_per_atom": 3.0, "centre_eV": -3.06, "lower_mark_eV": -8.4, "upper_mark_eV": -1.3}, "Ge 4s": {"electrons_per_atom": 1.6, "centre_eV": -8.76, "lower_mark_eV": -10.6, "upper_mark_eV": -4.6}, "Ge 4p": {"electrons_per_atom": 3.2, "centre_eV": -3.04, "lower_mark_eV": -7.6, "upper_mark_eV": -1.3}}, "states_at_the_fermi_level_per_eV_per_atom": 0.098, "mean_states_per_eV_per_atom_in_ranges_from_the_fermi_level": {"−1.5 to 0 eV": 0.25, "−0.3 to 0 eV": 0.075, "0 to 0.3 eV": 0.16, "0 to 1.5 eV": 0.63}, "shares_at_the_fermi_level_percent": {"Ba 5d": 39, "Ge 4p": 22, "Sn 5p": 19, "Ge 4s": 7, "Sn 5s": 6, "the rest": 7}, "states_at_the_fermi_level_per_eV_per_atom_of_its_element": {"Ba 5d": 0.11, "Sn 5s": 0.017, "Sn 5p": 0.056, "Ge 4s": 0.02, "Ge 4p": 0.066}}, "structure": {"cell": {"a": 4.454, "c": 22.261}, "sites": [["Ba", "2a", 0, 0, 0], ["Ba", "2b", 0, 0, 0.25], ["Sn", "4f", "1/3", "2/3", 0.1424], ["Ge", "4f", "1/3", "2/3", 0.5952]], "relaxed_in": "r²SCAN", "starting_structure": "a calculated one from the Alexandria database"}, "ground_state": {"method": "r²SCAN", "program": "our DFT code", "energy_above_hull_meV_per_atom": 33, "magnetic_order": "none"}, "notes_on_the_results": {"notes": ["Within 1.5 eV of the Fermi level the density of states, per eV and atom and averaged over about 0.1 eV, is highest (0.92) at +1.20 eV. Within 1.5 eV of the Fermi level it is lowest (0.074) at −0.15 eV.", "The remaining notes are on the crystal's structure and ground state.", "Another structure of this formula, one from Alexandria in space group P3m1, lies 21 meV per atom below the crystal."]}, "run_times": {"this_property": ["Our DFT code, r²SCAN single point with density of states, 2 runs (12 atoms, 243 k-points, 867-point k-mesh for the density of states): 24 to 26 s each on 16 vCPUs (AMD EPYC).", "Of these, the runs added for the analysis of the shells (methods run: r²SCAN) used 6.4 vCPU-minutes.", "Of these, the runs added for the analysis of the Fermi level (methods run: r²SCAN) used 6.9 vCPU-minutes.", "A calculation may also rest on runs that weren't added for it."]}}